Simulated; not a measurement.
{"material": "amorphous La₅₁Ti₄₉ oxide", "nominal_atomic_percent": {"La": 18.58, "O": 63.57, "Ti": 17.85}, "how_its_cells_were_made": "The learned potential PET-MAD-S 1.6 cooled 6 melts of about 97 atoms (starting temperature 3600 to 4000 K) at 80 to 89 K/ps, with its pressure corrected to DFT's, to 45% of their starting temperature, and then to 300 K in a few ps. VASP, in r²SCAN+rVV10 without spin, then relaxed each glass's atoms and volume at 0 K. Springs kept the hot anions from pairing. So fast a quench leaves more disorder than a real glass has, and the composition may really crystallise or unmix.", "cell": "Number 6 of 6. One cell's values scatter about the glass's.", "atoms_in_the_cell": {"La": 18, "O": 61, "Ti": 17}, "structure": {"method": "A learned potential's quench, last relaxed in r²SCAN+rVV10 by our DFT code.", "cubic_cell_side_angstrom": 10.933, "positions_angstrom": {"La": [[6.3, 0.52, 4.56], [4.22, 5.59, 1.49], [8.17, 6.18, 1.55], [2.22, 1.95, 0.26], [6.29, 2.57, 0.4], [0.95, 5.6, 3.08], [0.01, 8.74, 1.17], [4.23, 2.08, 7.53], [6.34, 6.19, 9.46], [0.84, 3.76, 6.77], [7.71, 3.57, 6.44], [0.91, 5.41, 10.47], [9.98, 2.11, 3.55], [1.06, 10.09, 8.69], [9.41, 6.86, 7.71], [4.32, 5.4, 5.79], [2.94, 2.52, 3.8], [10.72, 9.31, 4.73]], "O": [[6.5, 4.49, 2.07], [5.43, 10.78, 8.04], [8.38, 10.27, 8.34], [6.54, 7.26, 7.13], [6.12, 8.67, 9.28], [6.62, 10.47, 2.45], [8.91, 0.1, 4.95], [4.96, 4.68, 7.94], [4.72, 4.24, 10.58], [2.96, 3.47, 6.04], [6.72, 0.04, 10.36], [9.84, 2.29, 6.35], [1.45, 9.28, 2.97], [7.76, 8.86, 0.9], [7.79, 4.59, 10.74], [2.41, 7.25, 1.27], [0.83, 3.58, 4.18], [5.96, 7.05, 0.95], [10.49, 6.38, 1.0], [1.15, 7.86, 9.9], [9.6, 10.17, 2.64], [7.24, 5.72, 4.98], [6.9, 7.8, 3.4], [10.49, 4.85, 8.67], [2.09, 9.25, 5.94], [7.98, 4.97, 8.24], [9.39, 4.76, 3.22], [3.69, 6.53, 9.99], [8.52, 7.58, 9.74], [1.97, 9.85, 0.4], [10.3, 3.47, 10.86], [4.4, 8.9, 3.02], [3.45, 9.32, 9.08], [8.69, 2.09, 9.32], [5.6, 3.27, 5.52], [4.47, 9.3, 0.58], [3.06, 0.66, 2.23], [2.08, 6.42, 5.12], [7.34, 1.2, 6.76], [7.67, 2.65, 4.12], [8.42, 1.53, 1.3], [2.23, 0.83, 7.43], [2.39, 5.77, 7.74], [10.65, 10.45, 6.88], [0.45, 7.81, 7.17], [0.5, 1.12, 9.81], [8.76, 7.86, 5.57], [2.44, 3.44, 9.1], [4.18, 1.04, 10.23], [3.98, 0.79, 5.31], [2.13, 4.19, 1.37], [9.92, 5.22, 5.92], [6.12, 9.32, 5.77], [4.28, 4.61, 3.62], [1.15, 0.81, 4.65], [4.03, 7.75, 6.9], [0.19, 1.52, 1.48], [5.33, 2.18, 2.8], [6.21, 2.41, 8.86], [10.21, 7.22, 3.59], [9.45, 10.42, 10.83]], "Ti": [[7.05, 0.85, 8.61], [7.02, 7.72, 5.27], [10.04, 1.51, 0.02], [9.21, 0.58, 6.64], [3.57, 4.87, 9.04], [9.03, 3.9, 9.55], [5.4, 8.8, 7.44], [8.27, 10.6, 1.56], [6.1, 3.58, 3.6], [7.92, 9.3, 9.91], [4.81, 10.31, 9.96], [2.83, 8.13, 10.59], [9.12, 5.98, 4.53], [2.12, 7.38, 6.63], [5.9, 8.69, 2.02], [2.34, 0.09, 5.77], [2.95, 9.82, 2.09]]}}, "density": {"method": "The volume that VASP's r²SCAN+rVV10 gave after the learned potential's quench.", "known_error": "It was 4% from the measured density (root mean square) in 45 oxide glasses and dense films.", "g_per_cm3": 5.45}, "thermal_conductivity": {"method": "Calculated by the harmonic theory of Allen and Feldman, in r²SCAN+rVV10 without spin, by our plane-wave PAW DFT code. That relaxed the cell's atoms again at its volume, to 0.003 eV/Å, and found its force constants by perturbation theory, at 500 eV and Γ. They were interpolated to 4×4×4 wavevectors, with the long-ranged forces of the Born charges. A mode's diffusivity sums its couplings to the others by the heat flux, and we gave that sum's delta function a Gaussian's standard deviation of 1.1 meV, which is four spacings of the lower half of the modes. The modes have Bose–Einstein statistics, and the structure is frozen at every temperature. Anharmonicity, the long free paths of sound waves, any electrons' heat and a film's interfaces are left out.", "known_error": "It usually reads low, and it failed its check on films. For about 55 bulk oxide glasses at room temperature, it gave a median 0.8 of the measured value, and 0.65 to 1.1 for eight in ten. About a quarter of those were measured as diffusivities, which we multiplied by our own heat capacities. For 19 oxide and nitride films the median was 0.8 too, but that range was 0.5 to 1.6, and it predicted the changes between one laboratory's films no better than assuming none. In–Zn and In–Ga–Zn oxides read 0.45 to 0.75, and no oxide of Hf or Zr could be checked. Other temperatures are nearly unchecked, and the cold values can be much lower still, as Si₃N₄'s was at 100 K.", "cautions": ["Some of these results are doubtful; see the notes after them."], "at_300_k_w_per_m_k": 0.854, "along_x_y_and_z_at_300_k_w_per_m_k": [0.882, 0.813, 0.867], "by_temperature_w_per_m_k": {"100 K": 0.44, "150 K": 0.598, "200 K": 0.713, "250 K": 0.795, "300 K": 0.854, "400 K": 0.927, "500 K": 0.968, "600 K": 0.992}, "notes_on_the_results": {"cautions": ["In this cell, some interpolated modes away from Γ are imaginary, and are left out."]}}, "dielectric_response": {"method": "Perturbation theory in r²SCAN+rVV10 by our DFT code, on a shifted 2×2×2 mesh, with the ions' part from the harmonic modes at Γ. One soft mode can dominate that part in a cell.", "known_error": "These weren't themselves checked against measurements. In 356 oxide cells both constants were a median 2% above those of a method in VASP, whose static constant erred by about 25% against measured oxides. That one was 1.6 to 1.8 times too high for five of nine films with much La or Zr, and only 0.4 to 0.6 of the four highest measured constants, those of Nb₂O₅, SrTa₂O₆, LaLuO₃ and a bismuth borate.", "electronic_dielectric_constant": 4.7, "static_dielectric_constant": 27.7, "mean_born_charges_e": {"La": 4.33, "O": -2.54, "Ti": 4.54}}, "run_times": ["r²SCAN+rVV10 relaxation, perturbation theory with a field and Allen–Feldman sums in our DFT code (96 atoms): 535 s on 16 vCPUs (AMD EPYC)."]}